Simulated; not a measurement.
{"formula": "Ti2IrZn", "space_group": "P4/mmm", "property": "plasma frequency and Fermi velocity", "method": {"name": "r²SCAN", "program": "The DFT code and BoltzTraP2 26.3.1", "known_error": "In our tests on 28 metals, its plasma frequencies missed the measured ones by 13% in the median and were mostly too high, most of all in the magnets Fe and FeSn, at 1.7 and 2.6 times the measured."}, "notes": ["BoltzTraP2 interpolated the bands from 308 irreducible k-points. The sums over the Fermi surface are at 300 K, without spin–orbit coupling. The plasma frequency is Drude's, unscreened. All electrons are taken to have one mean free path λ, which isn't calculated. Correlations that make electrons heavier are left out."], "values": {"plasma_frequency_eV": 4.44, "rms_fermi_velocity_1e5_m_per_s": 3.97, "resistivity_times_mean_free_path_1e-16_ohm_m2": 10.6, "lowest_plasma_frequency_eV": 3.78, "highest_plasma_frequency_eV": 5.52, "resistivity_times_mean_free_path_along_best_axis_1e-16_ohm_m2": 7.91, "resistivity_times_mean_free_path_along_worst_axis_1e-16_ohm_m2": 12.8}, "structure": {"cell": {"a": 4.312, "c": 3.226}, "sites": [["Ti", "2e", 0, 0.5, 0.5], ["Ir", "1a", 0, 0, 0], ["Zn", "1c", 0.5, 0.5, 0]], "relaxed_in": "r²SCAN", "starting_structure": "a calculated one from the Alexandria database"}, "ground_state": {"method": "r²SCAN", "program": "dft", "energy_above_hull_meV_per_atom": 57, "magnetic_order": "none"}, "notes_on_the_results": {"notes": ["The plasma frequency is 3.78 eV in the ab plane and 5.52 along c, with a root mean square of 4.44. On their own k-mesh, these sums have 0.72 states per eV and atom at the Fermi level.", "The resistivity times λ is 12.8 × 10⁻¹⁶ Ω m² in the ab plane and 7.91 along c, with a harmonic mean of 10.6."]}, "run_times": {"this_property": ["r²SCAN single point with band energies, 3 runs (4 atoms, 768 k-points): from 10 s (bands at 125 k-points) to 16 s (bands at 320 k-points) on 4 vCPUs (AMD EPYC), summing to 38 s.", "BoltzTraP2, band interpolation and Boltzmann transport, 2 runs (4 atoms, 6 bands): 7 s (125 irreducible k-points) and 7 s (308 irreducible k-points) on 4 vCPUs (AMD EPYC).", "Together these used 3.5 vCPU-minutes."]}}